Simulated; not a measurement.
{"formula": "Ho(SO4)(OH)", "space_group": "P2_1/c", "property": "refractive index and optical absorption", "method": {"name": "r²SCAN by independent particles, moved to HSE06's gap, without excitons, local fields, phonons or spin–orbit coupling", "program": "our DFT code", "known_error": "We have no test with 4f electrons held in the core, and in our tests on 54 other crystals with direct gaps over 1.2 eV, it missed the refractive index measured below the gap by 3% on average."}, "notes": ["The 4f electrons of Ho are held in the core, so every transition from or to them is missing, and the real crystal can absorb light below these onsets.", "The onsets share the error of HSE06's gap. In our tests on 19 crystals other than halides to which it gave over 6 eV, HSE06 missed the measured gap, mostly an edge of absorption, by 0.65 eV on average, and was usually too narrow.", "The remaining notes are on the crystal's structure and ground state.", "Ho is calculated as trivalent, with its 4f electrons held in the core, so their moment and levels are left out. Its PAW file is pslibrary's, regenerated with an added f projector that was set by agreement with VASP.", "The gap in r²SCAN is usually too narrow, but the 4f levels that are left out, above all Pr's and Tb's, can really lie inside a wide gap, and make the real one narrower still."], "structure": {"cell": {"a": 7.923, "b": 10.897, "c": 10.915, "beta": 132.4}, "sites": [["Ho", "4e", 0.2123, 0.4378, 0.3723], ["Ho", "4e", 0.2777, 0.5745, 0.0899], ["H", "4e", 0.0441, 0.1193, 0.38], ["H", "4e", 0.4487, 0.5869, 0.6423], ["S", "4e", 0.1341, 0.17, 0.1351], ["S", "4e", 0.4104, 0.6916, 0.8667], ["O", "4e", 0.0302, 0.5446, 0.1301], ["O", "4e", 0.0491, 0.5941, 0.4018], ["O", "4e", 0.0982, 0.2003, 0.6583], ["O", "4e", 0.124, 0.1708, 0.9956], ["O", "4e", 0.2314, 0.6276, 0.8518], ["O", "4e", 0.3176, 0.74, 0.7051], ["O", "4e", 0.3561, 0.1237, 0.2842], ["O", "4e", 0.4053, 0.1049, 0.5727], ["O", "4e", 0.4855, 0.0117, 0.8573], ["O", "4e", 0.4971, 0.7057, 0.4831]], "relaxed_in": "r²SCAN", "starting_structure": "a measured one from the Crystallography Open Database"}, "values": {"refractive_index_at_long_wavelengths": 1.7, "electronic_permittivity": 2.89, "refractive_index_at_589_nm": 1.71, "refractive_index_at_589_nm_by_polarisation": {"along b": 1.71, "at 57° from a": 1.72, "at 15° from c": 1.72}, "birefringence_at_long_wavelengths": 0.013, "birefringence_at_589_nm": 0.014, "abbe_number": 75, "onset_of_direct_absorption_at_1_per_μm_eV": 7.91, "onset_above_band_gap_eV": 0.22, "onset_of_direct_absorption_at_10_per_μm_eV": 8.14, "direct_absorption_at_589_nm_per_μm": 0, "efficiency_of_an_ideal_solar_cell_0.5_μm_thick_by_direct_absorption_percent": 0.0}, "ground_state": {"method": "r²SCAN", "program": "our DFT code", "energy_above_hull_meV_per_atom": 0, "magnetic_order_without_4f_moments": "none"}, "notes_on_the_results": {"notes": ["Every transition is moved up by 1.24 eV, which makes the least direct gap 7.69 eV, as in HSE06. That is also its band gap.", "The transition across r²SCAN's least direct gap, at Γ, is forbidden or nearly so: its Kane energy 2|p|²/m is under 0.01 eV. The first transition at that point whose mean Kane energy is 1 eV or more lies 0.72 eV higher.", "Some polarisation reaches 1 per μm at 7.88 eV, and at 7.97 eV all of them do, a spread of 0.08 eV. The first polarisation lies at 11° from a and the last at 25° from c, 83° apart.", "Up to 15 eV, the mean ε₂, smoothed by 0.1 eV, has a peak of 4.3 at 11.3 eV."]}, "run_times": {"this_property": ["Our DFT code, HSE06 single point with band energies (64 atoms, 8 k-points, bands at 6 k-points): 6.3 min on 32 vCPUs (AMD EPYC).", "Our DFT code, r²SCAN single point with independent-particle optics (64 atoms, 24 k-points, 12-point k-mesh for the optics, 405 bands, k·p interpolation between the k-points): 1.7 min on 16 vCPUs (AMD EPYC).", "Our DFT code, r²SCAN single point with independent-particle optics (64 atoms, 24 k-points, 1 k-point for the optics, 156 empty bands): 37 s on 16 vCPUs (AMD EPYC).", "Together these used 4.0 vCPU-hours."]}}